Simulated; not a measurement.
{"formula": "FeRuP4", "space_group": "P2/m", "property": "effective masses", "method": {"name": "r²SCAN without spin–orbit coupling or phonons, as the bare bands' conductivity masses, averaged over each edge's carriers at 300 K", "program": "Our DFT code and BoltzTraP2 26.3.1", "known_error": "We have no test on the edges of a gap that may lie between d levels, whose masses depend strongly on the functional."}, "notes": ["A carrier's mass is the harmonic mean over directions.", "The distance to the next band is the least at one k-point, among the states within 0.1 eV of the edge.", "Coordinates of k are in the reciprocal axes of the conventional cell.", "The remaining notes are on the crystal's structure and ground state.", "r²SCAN puts the magnetic metals Cr, Fe and Co too low in energy beside many of their compounds, so one that has been made can seem unstable, most of all where that element is among its competing phases."], "caution": "Some of these results are doubtful; see the notes after them.", "values": {"electron_mass_mₑ": 1.2, "electron_masses_by_direction_mₑ": {"at 6° from the normal to the bc plane": 0.69, "along b": 1.6, "at 6° from c": 2.4}, "electron_density_of_states_mass_mₑ": 2.2, "effective_density_of_conduction_states_at_300_K_per_cm3": 8.4e+19, "conduction_bottom_at": "near k = (0, 0.25, 0)", "distance_to_the_next_conduction_band_eV": 0.51, "hole_mass_mₑ": 0.75, "hole_masses_by_direction_mₑ": {"at 18° from the normal to the ab plane": 0.59, "at 18° from a": 0.74, "along b": 1.0}, "hole_density_of_states_mass_mₑ": 1.4, "effective_density_of_valence_states_at_300_K_per_cm3": 4e+19, "valence_top_at": "zone-boundary point k = (0.5, 0.5, −0.5)", "distance_to_the_next_valence_band_eV": 0.33}, "structure": {"cell": {"a": 5.023, "b": 2.82, "c": 5.771, "beta": 90.04}, "sites": [["Fe", "1a", 0, 0, 0], ["Ru", "1h", 0.5, 0.5, 0.5], ["P", "2m", 0.1584, 0, 0.6349], ["P", "2n", 0.3247, 0.5, 0.1221]], "relaxed_in": "r²SCAN", "starting_structure": "a calculated one from the Open Quantum Materials Database"}, "ground_state": {"method": "r²SCAN", "program": "our DFT code", "energy_above_hull_meV_per_atom": 22, "magnetic_order": "none"}, "repeats": [{"of": "a calculation of effective masses", "report": ["Carrier masses, on the structure that our DFT code relaxed, by BoltzTraP2 on VASP's bands in r²SCAN without spin–orbit coupling, whose gap is 0.49 eV. They are averaged over the carriers in all of a band edge's valleys at 300 K, with one relaxation time. Below, k is in the reciprocal axes of the conventional cell.", "Electrons, whose edge lies at a point near k = (0, 0.25, 0): 0.69 mₑ at 6° from the normal to the bc plane, 1.59 along b and 2.38 at 6° from c, with a harmonic mean of 1.20. Their density-of-states mass, with all bands and valleys, is 2.24 mₑ. At the edge's own wavevector, the next band lies 0.63 eV higher. Among the states within 0.1 eV of the edge, that vertical distance falls to about 0.50 eV.", "Holes, whose edge lies at the zone-boundary point k = (0.5, 0.5, −0.5): 0.61 mₑ at 17° from [101], 0.79 at 24° from a and 1.09 along b, with a harmonic mean of 0.79. Their density-of-states mass, with all bands and valleys, is 1.42 mₑ. At the edge's own wavevector, the next band lies 0.70 eV lower. Among the states within 0.1 eV of the edge, that vertical distance falls to about 0.35 eV.", "Each run chooses its own uniform k-mesh, which here has 600 points, so part of any difference from another run may be the mesh's."], "run_times": {"this_calculation": ["BoltzTraP2, band interpolation and Boltzmann transport (6 atoms, 3 bands, 686 irreducible k-points): 13 s on 4 vCPUs (Intel Xeon)."]}}], "notes_on_the_results": {"notes": ["HSE06 puts the valence top near k = (0.5, 0.14, 0.5), so the holes' masses may differ from these.", "The gap of these bands, 0.48 eV, is well under HSE06's with spin–orbit coupling, 1.14, but HSE06 can overstate the gaps of such compounds, so either may be the nearer.", "The remaining notes are on the crystal's structure and ground state.", "In r²SCAN, a gap as narrow as this crystal's is often half the real one, or less."]}, "run_times": {"this_property": ["Our DFT code, r²SCAN single point with band energies, 6 runs (6 atoms, 252 k-points): from 8 s (bands at 1 k-point) to 16 s (bands at 284 k-points) on 4 vCPUs (AMD EPYC), summing to 76 s.", "BoltzTraP2, band interpolation and Boltzmann transport (6 atoms, 3 bands, 679 irreducible k-points): 12 s on 4 vCPUs (AMD EPYC).", "Together these used 5.9 vCPU-minutes."]}}